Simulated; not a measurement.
{"formula": "CaNiPd3O8", "space_group": "R-3m", "property": "infrared spectrum", "method": {"name": "r²SCAN+U (U = 2.4 eV on Ni), from the harmonic vibrations at Γ and the Born charges, with those charges from Berry phases, and with the electronic permittivity in HSE06", "program": "dft", "known_error": "In our tests of r²SCAN on 200 measured infrared and Raman lines of 41 crystals, half of the frequencies were within 1.6% and nine in ten within 7%, soft ones worst, but no intensity was compared with a measurement; none of those tests was on a magnet."}, "notes": ["By symmetry, the optical modes are 3A1g + 4Eg, seen in Raman spectra alone; 6A2u + 8Eu, seen in infrared spectra alone; and 2A1u + A2g, seen in neither.", "Only a few kinds of bond are examined in naming a mode's motion, so it may also stretch others.", "The magnetic order has less symmetry than the atoms, and the modes are averaged over its domains, so any splitting that it causes is left out.", "The lines are at their harmonic, transverse frequencies. Stability away from Γ wasn't calculated. Intensities are areas, averaged over directions and for a mole of the formula as it's written. A relative one has the largest as 100, and is null where symmetry forbids the line. Brackets give the direction of the field that is absorbed. Only the main shares of the kinetic energy are given.", "The remaining notes are on the crystal's structure and ground state.", "In our tests on oxides of divalent Mn or Ni, the gap in r²SCAN with a U was mostly too narrow, by up to 1.8 eV.", "r²SCAN+U can choose the wrong magnetic order, or give one to a crystal that really has none."], "caution": "Some of these results are doubtful; see the notes after them.", "values": {"infrared_active_lines": 14, "strongest_line_cm-1": 529, "its_intensity_km_per_mol": 4935, "total_intensity_km_per_mol": 7416, "highest_polar_longitudinal_frequency_cm-1": 647, "lines": [{"frequency_cm-1": 139, "symmetry": "Eu (⊥ c)", "relative_intensity": 1, "raman_active": false, "kinetic_energy": "Ca 69%, Pd 25%"}, {"frequency_cm-1": 164, "symmetry": "A2u (∥ c)", "relative_intensity": 0, "raman_active": false, "kinetic_energy": "Ni 83%"}, {"frequency_cm-1": 200, "symmetry": "A1u", "relative_intensity": null, "raman_active": false, "kinetic_energy": "Pd 80%, O 20%"}, {"frequency_cm-1": 209, "symmetry": "Eu (⊥ c)", "relative_intensity": 0, "raman_active": false, "kinetic_energy": "Pd 62%, Ca 22%"}, {"frequency_cm-1": 224, "symmetry": "Eu (⊥ c)", "relative_intensity": 1, "raman_active": false, "kinetic_energy": "Ni 59%, Pd 34%"}, {"frequency_cm-1": 244, "symmetry": "A2u (∥ c)", "relative_intensity": 6, "raman_active": false, "kinetic_energy": "Ca 81%"}, {"frequency_cm-1": 312, "symmetry": "Eu (⊥ c)", "relative_intensity": 4, "raman_active": false, "kinetic_energy": "Pd 65%, Ni 24%"}, {"frequency_cm-1": 335, "symmetry": "Eg", "relative_intensity": null, "raman_active": true, "kinetic_energy": "O 100%", "motion": "stretches Ni–O"}, {"frequency_cm-1": 362, "symmetry": "A2u (∥ c)", "relative_intensity": 2, "raman_active": false, "kinetic_energy": "Pd 76%"}, {"frequency_cm-1": 438, "symmetry": "A1g", "relative_intensity": null, "raman_active": true, "kinetic_energy": "O 100%", "motion": "stretches Pd–O"}, {"frequency_cm-1": 453, "symmetry": "A2u (∥ c)", "relative_intensity": 4, "raman_active": false, "kinetic_energy": "O 85%", "motion": "stretches Ni–O"}, {"frequency_cm-1": 471, "symmetry": "Eu (⊥ c)", "relative_intensity": 4, "raman_active": false, "kinetic_energy": "O 93%", "motion": "stretches Ni–O"}, {"frequency_cm-1": 480, "symmetry": "Eg", "relative_intensity": null, "raman_active": true, "kinetic_energy": "O 100%", "motion": "stretches Pd–O"}, {"frequency_cm-1": 501, "symmetry": "A1u", "relative_intensity": null, "raman_active": false, "kinetic_energy": "O 80%, Pd 20%", "motion": "stretches Pd–O"}, {"frequency_cm-1": 502, "symmetry": "Eu (⊥ c)", "relative_intensity": 14, "raman_active": false, "kinetic_energy": "O 87%", "motion": "stretches Pd–O"}, {"frequency_cm-1": 505, "symmetry": "A1g", "relative_intensity": null, "raman_active": true, "kinetic_energy": "O 100%", "motion": "stretches Ni–O"}, {"frequency_cm-1": 505, "symmetry": "Eg", "relative_intensity": null, "raman_active": true, "kinetic_energy": "O 100%", "motion": "stretches Pd–O"}, {"frequency_cm-1": 521, "symmetry": "A2g", "relative_intensity": null, "raman_active": false, "kinetic_energy": "O 100%", "motion": "stretches Pd–O"}, {"frequency_cm-1": 529, "symmetry": "Eu (⊥ c)", "relative_intensity": 100, "raman_active": false, "kinetic_energy": "O 81%, Pd 19%", "motion": "stretches Pd–O"}, {"frequency_cm-1": 540, "symmetry": "A1g", "relative_intensity": null, "raman_active": true, "kinetic_energy": "O 100%", "motion": "stretches Pd–O"}, {"frequency_cm-1": 556, "symmetry": "Eg", "relative_intensity": null, "raman_active": true, "kinetic_energy": "O 100%", "motion": "stretches Pd–O"}, {"frequency_cm-1": 574, "symmetry": "A2u (∥ c)", "relative_intensity": 2, "raman_active": false, "kinetic_energy": "O 90%", "motion": "stretches Pd–O"}, {"frequency_cm-1": 575, "symmetry": "Eu (⊥ c)", "relative_intensity": 8, "raman_active": false, "kinetic_energy": "O 78%, Pd 21%", "motion": "stretches Pd–O"}, {"frequency_cm-1": 600, "symmetry": "A2u (∥ c)", "relative_intensity": 4, "raman_active": false, "kinetic_energy": "O 77%, Pd 23%", "motion": "stretches Pd–O"}]}, "structure": {"cell": {"a": 6.049, "c": 16.507}, "sites": [["Ca", "3a", 0, 0, 0], ["Ni", "3b", 0, 0, 0.5], ["Pd", "9d", 0.5, 0, 0.5], ["O", "6c", 0, 0, 0.227], ["O", "18h", 0.1605, 0.8395, 0.1032]], "relaxed_in": "r²SCAN+U (U = 2.4 eV on Ni)", "starting_structure": "a calculated one, made by putting other elements into a structure from the Materials Project or the Crystallography Open Database and relaxing it with the learned potential PET-OMat"}, "ground_state": {"method": "r²SCAN+U", "program": "dft", "energy_above_hull_meV_per_atom": 1, "magnetic_order": "antiferromagnetic"}, "notes_on_the_results": {"notes": ["Those differ slightly, which adds to the error of any difference between the runs, and can by itself fail a check.", "The field's k-mesh was a little too coarse. So HSE06's response is corrected by half of the change that PBEsol+U shows from that mesh to a converged one, since HSE06's electronic permittivity changed by about that share in our tests. Uncorrected, the mean electronic permittivity is 5.40. In our tests HSE06's electronic permittivity was 5% below the measured one in MnO, and 7 to 25% below PBEsol+U's in four oxides.", "The Born charges, as means over directions and each element's atoms, are 2.42 for Ca, 2.06 for Ni, 3.13 for Pd and −1.73 for O. A line's dipole needn't follow from the mean Born charges, since their principal values run from 1.62 to 4.02 for Ca, from 0.66 to 2.76 for Ni, from 0.77 to 5.58 for Pd and from −2.89 to −0.41 for O."]}, "run_times": {"this_property": ["r²SCAN+U finite-difference Γ-point phonons with their ground state (26 atoms, 50 k-points, spin-polarised): 15 min on 16 vCPUs (AMD EPYC).", "r²SCAN+U single point with Berry-phase polarisation, 24 runs (26 atoms, 75 k-points, spin-polarised): 31 to 68 s each on 16 vCPUs (AMD EPYC), summing to 21 min.", "HSE06 single point (26 atoms, 15 k-points, spin-polarised): 54 s on 16 vCPUs (AMD EPYC).", "HSE06 DFPT permittivity and Born charges with their ground state (26 atoms, 15 k-points, spin-polarised): 35 min on 32 vCPUs (AMD EPYC).", "PBEsol+U single point (26 atoms, 30 k-points, spin-polarised): 23 s on 4 vCPUs (AMD EPYC).", "PBEsol+U single point (26 atoms, 108 k-points, spin-polarised): 21 s on 16 vCPUs (AMD EPYC).", "PBEsol+U single point with band energies, 3 runs (26 atoms, 108 k-points, spin-polarised): from 33 s (bands at 45 k-points) to 44 s (bands at 78 k-points) on 16 vCPUs (AMD EPYC), summing to 1.9 min.", "PBEsol+U DFPT permittivity and Born charges with their ground state (26 atoms, 15 k-points, spin-polarised): 2.5 min on 16 vCPUs (AMD EPYC).", "PBEsol+U DFPT permittivity and Born charges with their ground state (26 atoms, 50 k-points, further k-points of its own for the field's response, spin-polarised): 2.2 min on 16 vCPUs (AMD EPYC).", "Together these used 30 vCPU-hours."]}}